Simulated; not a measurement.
{"series": "GaN with 4 Zn on cation sites and 4 X on cation sites, in a cell of 48 formula units, as a film at 0% strain", "what_changes": "the element X", "about": "These values are gathered from the members' own records, and the series may have further members that aren't given here. A pair of members is compared in the methods that have both. The methods disagree on it if two put it in opposite orders, each by more than any stated margin, and it's otherwise too close to tell if one is within that margin. Signs are counted likewise. A percentage is null where the mean size is within the margin. Agreement between methods doesn't show that they're right.", "quantities": [{"quantity": "the wurtzite phase's gap, in eV", "methods_and_checks": ["DFT, from structures that the learned potential PET-MAD proposed. Each semilocal functional has its own relaxations, and any other method is a single point on those of r²SCAN+rVV10. A film is a bulk cell, strained from its own composition's stress-free wurtzite phase. The gap counts a defect's level. The nearest checks against measurements follow. The HSE06 gap, against AlScN, AlBN, AlYN and ZnMgO films: 12% off on 13 values (mark 10%); the changes are 39% off; 7 of 8 go the right way. This missed our marks."], "members": [{"member": "Ti", "r²SCAN+rVV10": 1.88, "r²SCAN": 1.9, "PBEsol": 1.61, "LDA": 1.56, "HSE06": 2.79}, {"member": "Zr", "r²SCAN+rVV10": 2.05, "r²SCAN": 2.06, "PBEsol": 1.61, "LDA": 1.8, "HSE06": 2.92}, {"member": "Hf", "r²SCAN+rVV10": 2.03, "r²SCAN": 2.03, "PBEsol": 1.58, "LDA": 1.79, "HSE06": 2.91}, {"member": "Si", "r²SCAN+rVV10": 1.99, "r²SCAN": 2.0, "PBEsol": 1.53, "LDA": 1.75, "HSE06": 2.92}], "agreement": {"margin": 0.03, "all methods": {"on_each_member's_sign": {"agree": 4, "disagree": 0}, "on_each_pair's_order": {"agree": 0, "disagree": 1, "too_close_to_tell": 5}}, "r²SCAN against r²SCAN+rVV10": {"on_each_member's_sign": {"agree": 4, "disagree": 0}, "on_each_pair's_order": {"agree": 4, "disagree": 0, "too_close_to_tell": 2}, "mean_difference": 0.01, "mean_absolute_difference_as_percent_of_the_mean_size": 0.5, "mean_absolute_difference_in_changes_between_members_as_percent_of_their_mean_size": 10.9}, "PBEsol against r²SCAN+rVV10": {"on_each_member's_sign": {"agree": 4, "disagree": 0}, "on_each_pair's_order": {"agree": 2, "disagree": 1, "too_close_to_tell": 3}, "mean_difference": -0.405, "mean_absolute_difference_as_percent_of_the_mean_size": 20.4, "mean_absolute_difference_in_changes_between_members_as_percent_of_their_mean_size": 105.5}, "LDA against r²SCAN+rVV10": {"on_each_member's_sign": {"agree": 4, "disagree": 0}, "on_each_pair's_order": {"agree": 5, "disagree": 0, "too_close_to_tell": 1}, "mean_difference": -0.262, "mean_absolute_difference_as_percent_of_the_mean_size": 13.2, "mean_absolute_difference_in_changes_between_members_as_percent_of_their_mean_size": 45.5}, "HSE06 against r²SCAN+rVV10": {"on_each_member's_sign": {"agree": 4, "disagree": 0}, "on_each_pair's_order": {"agree": 3, "disagree": 0, "too_close_to_tell": 3}, "mean_difference": 0.898, "mean_absolute_difference_as_percent_of_the_mean_size": 45.2, "mean_absolute_difference_in_changes_between_members_as_percent_of_their_mean_size": 38.2}}}, {"quantity": "the barrier to uniform reversal by the layered hexagonal structure, in meV per formula unit", "methods_and_checks": ["DFT, from structures that the learned potential PET-MAD proposed. Each semilocal functional has its own relaxations, and any other method is a single point on those of r²SCAN+rVV10. A film is a bulk cell, strained from its own composition's stress-free wurtzite phase. A barrier is its top over the starting state, so it leaves out the larger climb from any lower structure on the way. Barriers have no measured values. The nearest checks against measurements follow, for r²SCAN+rVV10. The steepest slope of a uniform reversal's energy against its polarisation, in stress-free cells, against alloy films' coercive fields: 4.0 times as large on 9 values (mark 50%). This missed our marks. In clamped AlScN it's 6 times. Films switch by nuclei and moving walls. That slope's relative changes, against those of coercive fields: the changes are 39% off; 12 of 14 go the right way. This met our marks."], "members": [{"member": "Ti", "r²SCAN+rVV10": 466.5, "r²SCAN": 463.1, "PBEsol": 441.1, "LDA": 462.3, "HSE06": 471.8}, {"member": "Zr", "r²SCAN+rVV10": 446.8, "r²SCAN": 441.7, "PBEsol": 423.5, "LDA": 445.3, "HSE06": 447.8}, {"member": "Hf", "r²SCAN+rVV10": 451.3, "r²SCAN": 446.8, "PBEsol": 428.4, "LDA": 450.5, "HSE06": 455.1}, {"member": "Si", "r²SCAN+rVV10": 553.8, "r²SCAN": 548.3, "PBEsol": 523.6, "LDA": 547.8, "HSE06": 558.5}], "agreement": {"margin": 2.0, "all methods": {"on_each_member's_sign": {"agree": 4, "disagree": 0}, "on_each_pair's_order": {"agree": 6, "disagree": 0}}, "r²SCAN against r²SCAN+rVV10": {"on_each_member's_sign": {"agree": 4, "disagree": 0}, "on_each_pair's_order": {"agree": 6, "disagree": 0}, "mean_difference": -4.62, "mean_absolute_difference_as_percent_of_the_mean_size": 1.0, "mean_absolute_difference_in_changes_between_members_as_percent_of_their_mean_size": 2.1}, "PBEsol against r²SCAN+rVV10": {"on_each_member's_sign": {"agree": 4, "disagree": 0}, "on_each_pair's_order": {"agree": 6, "disagree": 0}, "mean_difference": -25.4, "mean_absolute_difference_as_percent_of_the_mean_size": 5.3, "mean_absolute_difference_in_changes_between_members_as_percent_of_their_mean_size": 7.1}, "LDA against r²SCAN+rVV10": {"on_each_member's_sign": {"agree": 4, "disagree": 0}, "on_each_pair's_order": {"agree": 6, "disagree": 0}, "mean_difference": -3.12, "mean_absolute_difference_as_percent_of_the_mean_size": 0.7, "mean_absolute_difference_in_changes_between_members_as_percent_of_their_mean_size": 5.4}, "HSE06 against r²SCAN+rVV10": {"on_each_member's_sign": {"agree": 4, "disagree": 0}, "on_each_pair's_order": {"agree": 6, "disagree": 0}, "mean_difference": 3.7, "mean_absolute_difference_as_percent_of_the_mean_size": 0.8, "mean_absolute_difference_in_changes_between_members_as_percent_of_their_mean_size": 4.1}}}, {"quantity": "the barrier on the lowest free path found, in meV per formula unit", "methods_and_checks": ["DFT, from structures that the learned potential PET-MAD proposed. Each semilocal functional has its own relaxations, and any other method is a single point on those of r²SCAN+rVV10. A film is a bulk cell, strained from its own composition's stress-free wurtzite phase. A barrier is its top over the starting state, so it leaves out the larger climb from any lower structure on the way. On a free path the rows of atoms needn't reverse in step, so its barrier depends on the cell's size. The main method is r²SCAN+rVV10. The other methods have only the saddle that is highest in the main one. Barriers have no measured values. The nearest checks against measurements follow, for r²SCAN+rVV10. The steepest slope of a uniform reversal's energy against its polarisation, in stress-free cells, against alloy films' coercive fields: 4.0 times as large on 9 values (mark 50%). This missed our marks. In clamped AlScN it's 6 times. Films switch by nuclei and moving walls. That slope's relative changes, against those of coercive fields: the changes are 39% off; 12 of 14 go the right way. This met our marks."], "members": [{"member": "Ti", "r²SCAN+rVV10": 105.8, "r²SCAN": 99.9, "PBEsol": 98.6, "LDA": 105.6, "HSE06": 97.4}, {"member": "Zr", "r²SCAN+rVV10": 103.4, "r²SCAN": 97.5, "PBEsol": 96.5, "LDA": 103.5, "HSE06": 94.7}, {"member": "Hf", "r²SCAN+rVV10": 103.8, "r²SCAN": 97.9, "PBEsol": 97.1, "LDA": 104.1, "HSE06": 95.6}, {"member": "Si", "r²SCAN+rVV10": 109.3, "r²SCAN": 102.8, "PBEsol": 102.7, "LDA": 110.4, "HSE06": 100.0}], "agreement": {"margin": 2.0, "all methods": {"on_each_member's_sign": {"agree": 4, "disagree": 0}, "on_each_pair's_order": {"agree": 4, "disagree": 0, "too_close_to_tell": 2}}, "r²SCAN against r²SCAN+rVV10": {"on_each_member's_sign": {"agree": 4, "disagree": 0}, "on_each_pair's_order": {"agree": 4, "disagree": 0, "too_close_to_tell": 2}, "mean_difference": -6.05, "mean_absolute_difference_as_percent_of_the_mean_size": 5.7, "mean_absolute_difference_in_changes_between_members_as_percent_of_their_mean_size": 9.1}, "PBEsol against r²SCAN+rVV10": {"on_each_member's_sign": {"agree": 4, "disagree": 0}, "on_each_pair's_order": {"agree": 4, "disagree": 0, "too_close_to_tell": 2}, "mean_difference": -6.85, "mean_absolute_difference_as_percent_of_the_mean_size": 6.5, "mean_absolute_difference_in_changes_between_members_as_percent_of_their_mean_size": 10.2}, "LDA against r²SCAN+rVV10": {"on_each_member's_sign": {"agree": 4, "disagree": 0}, "on_each_pair's_order": {"agree": 4, "disagree": 0, "too_close_to_tell": 2}, "mean_difference": 0.325, "mean_absolute_difference_as_percent_of_the_mean_size": 0.4, "mean_absolute_difference_in_changes_between_members_as_percent_of_their_mean_size": 20.8}, "HSE06 against r²SCAN+rVV10": {"on_each_member's_sign": {"agree": 4, "disagree": 0}, "on_each_pair's_order": {"agree": 4, "disagree": 0, "too_close_to_tell": 2}, "mean_difference": -8.65, "mean_absolute_difference_as_percent_of_the_mean_size": 8.2, "mean_absolute_difference_in_changes_between_members_as_percent_of_their_mean_size": 18.3}}}, {"quantity": "the polarisation that reverses by the layered hexagonal structure, in μC/cm²", "methods_and_checks": ["DFT, from structures that the learned potential PET-MAD proposed. Each semilocal functional has its own relaxations, and any other method is a single point on those of r²SCAN+rVV10. A film is a bulk cell, strained from its own composition's stress-free wurtzite phase. The nearest checks against measurements follow, for r²SCAN+rVV10. The polarisation, against the remanent one of AlScN, AlBN, AlYN, AlGdN, GaScN and ZnMgO films: 7% off on 15 values (mark 10%); the changes are 37% off; 6 of 6 go the right way. This met our marks."], "members": [{"member": "Ti", "r²SCAN+rVV10": 131.8, "r²SCAN": 131.2, "PBEsol": 131.6, "LDA": 134.3}, {"member": "Zr", "r²SCAN+rVV10": 126.7, "r²SCAN": 126.3, "PBEsol": 126.6, "LDA": 128.9}, {"member": "Hf", "r²SCAN+rVV10": 127.6, "r²SCAN": 127.1, "PBEsol": 127.4, "LDA": 130.0}, {"member": "Si", "r²SCAN+rVV10": 135.7, "r²SCAN": 135.0, "PBEsol": 135.3, "LDA": 138.1}], "agreement": {"margin": 0.3, "all methods": {"on_each_member's_sign": {"agree": 4, "disagree": 0}, "on_each_pair's_order": {"agree": 6, "disagree": 0}}, "r²SCAN against r²SCAN+rVV10": {"on_each_member's_sign": {"agree": 4, "disagree": 0}, "on_each_pair's_order": {"agree": 6, "disagree": 0}, "mean_difference": -0.55, "mean_absolute_difference_as_percent_of_the_mean_size": 0.4, "mean_absolute_difference_in_changes_between_members_as_percent_of_their_mean_size": 3.2}, "PBEsol against r²SCAN+rVV10": {"on_each_member's_sign": {"agree": 4, "disagree": 0}, "on_each_pair's_order": {"agree": 6, "disagree": 0}, "mean_difference": -0.225, "mean_absolute_difference_as_percent_of_the_mean_size": 0.2, "mean_absolute_difference_in_changes_between_members_as_percent_of_their_mean_size": 2.9}, "LDA against r²SCAN+rVV10": {"on_each_member's_sign": {"agree": 4, "disagree": 0}, "on_each_pair's_order": {"agree": 6, "disagree": 0}, "mean_difference": 2.38, "mean_absolute_difference_as_percent_of_the_mean_size": 1.8, "mean_absolute_difference_in_changes_between_members_as_percent_of_their_mean_size": 2.9}}}]}